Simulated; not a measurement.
{"formula": "MgTiAu2", "space_group": "Pmmm", "property": "Bader charges", "method": {"name": "r²SCAN, with Bader's analysis of the density", "program": "our DFT code", "known_error": "In our tests on over 100 crystals, our DFT code's and VASP's mean charges of an element differed by 0.01 e in the median, and by about 0.3 e at most, in perchlorates, where our DFT code's match a calculation with all the electrons."}, "notes": ["Sites are numbered by element in the order of the structure's list, and are given only where an element's atoms differ by 0.05 e or more.", "A Bader charge is not an oxidation state: in a salt it's usually smaller, and in an alloy it also counts how the atoms share the space.", "Our own script averages the atoms' charges, and gives any maximum of the density on a bond between two like atoms of a non-metal or metalloid to those atoms.", "Electrons between the atoms, as in an electride, count as an atom's unless the density has a maximum there.", "The values leave out spin–orbit coupling.", "The remaining notes are on the crystal's structure and ground state.", "r²SCAN can give a metal moments that are too large, or that the real one lacks, and can choose the wrong order."], "caution": "The crystal's structure or ground state is in some doubt; see the notes after the results.", "values": {"mean_charges_e": {"Mg": 1.6, "Ti": 1.42, "Au": -1.51}, "charges_of_unlike_sites_e": {"Au1": -1.48, "Au2": -1.54}, "mean_basin_volumes_Å3": {"Mg": 5.7, "Ti": 10.6, "Au": 26.2}}, "structure": {"cell": {"a": 3.1, "b": 6.357, "c": 6.989}, "sites": [["Mg", "2m", 0, 0.2345, 0], ["Ti", "2n", 0, 0.279, 0.5], ["Au", "2s", 0.5, 0, 0.2782], ["Au", "2t", 0.5, 0.5, 0.2302]], "relaxed_in": "r²SCAN", "starting_structure": "a calculated one from the Alexandria database"}, "ground_state": {"method": "r²SCAN", "program": "our DFT code", "energy_above_hull_meV_per_atom": 22, "magnetic_order": "ferromagnetic", "kind_of_order_is_decided_in_this_method": false}, "notes_on_the_results": {"notes": ["The remaining notes are on the crystal's structure and ground state.", "The crystal's relaxation began in space group P4/mmm with 4 atoms in the primitive cell, and didn't keep that symmetry.", "The magnetic order is undecided, since the lowest states are too close to rank with confidence."]}, "run_times": {"this_property": ["Our DFT code, r²SCAN single point with Bader charges (16 atoms, 768 k-points, spin-polarised): 2.5 min on 16 vCPUs (AMD EPYC)."]}}